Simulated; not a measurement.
{"formula": "Ti2FeNiSb2", "space_group": "R3m", "property": "surface energy and band edges", "of": {"face": "(1 0 -1 1)", "terminations": ["Ti, with Sb at 0.88 Å and Fe at 1.33 Å beneath it as cut", "Ni, with Sb at 0.45 Å beneath it as cut"]}, "method": {"name": "r²SCAN on a slab, with HSE06 for the band edges that are marked so", "program": "dft", "known_error": "In our tests on ten faces, ionisation energies were on average 0.4 eV off in HSE06 and 0.8 in r²SCAN, and up to 1.1 and 1.7 too low (MgO), and seven faces' affinities 0.3 and 0.4 eV off on average, and up to 0.9 and 1.2; the surface energy is untested."}, "notes": ["The slab has no spin, so any moment that Fe or Ni would take up at the face is left out.", "The band edges given are the crystal's own.", "The surface stress is rough: in our test on one face of a metal, it went from 0.8 to 1.9 N/m with the mesh and the thickness.", "The cut breaks 17.5 Ti–Sb (2.88 to 3.00 Å), 7.0 Ni–Sb (2.57 Å), 7.0 Ti–Ni (2.57 to 2.62 Å), 3.5 Fe–Sb (2.52 Å) and 3.5 Ti–Fe (2.55 Å) bonds per nm², for the two new faces together.", "The slab's two sides differ, so its energy and stress are their means, and any pair of numbers is in the order of the terminations.", "The slab is bare and stoichiometric. A learned potential (PET-OMat) chose its cut and starting positions, from which r²SCAN relaxed it, with its middle held. A reconstruction may have been missed.", "The values leave out spin–orbit coupling."], "caution": "Some of these results are doubtful; see the notes after them.", "structure": {"cell": {"a": 4.176, "c": 20.228}, "sites": [["Ti", "3a", 0, 0, 0], ["Ti", "3a", 0, 0, 0.4927], ["Fe", "3a", 0, 0, 0.1182], ["Ni", "3a", 0, 0, 0.6221], ["Sb", "3a", 0, 0, 0.2447], ["Sb", "3a", 0, 0, 0.7483]], "relaxed_in": "r²SCAN", "starting_structure": "a calculated one from the Materials Project", "slab": {"atoms": 36, "thickness_A": 21.4, "surface_cell": {"a": 4.18, "b": 7.16, "gamma": 107.0}}}, "values": {"mean_surface_energy_J_per_m2": 2.1, "ionisation_energy_eV": [3.73, 4.41], "electron_affinity_eV": [2.63, 3.32], "ionisation_energy_hse06_eV": [4.08, 4.52], "electron_affinity_hse06_eV": [2.57, 3.0], "work_function_eV": [3.44, 4.12], "mean_tensile_surface_stress_averaged_over_directions_N_per_m": 1.5, "outer_atoms_move_out_from_slab_middle_A": [{"Ti": -0.29}, {"Ni": -0.22}]}, "ground_state": {"method": "r²SCAN", "program": "dft", "energy_above_hull_meV_per_atom": 0, "magnetic_order": "none"}, "notes_on_the_results": {"notes": ["The slab has next to no gap, because its faces have states of their own or charge passes between them. Moments or a larger reconstruction could open a gap and lower the energy.", "HSE06 was run on a mesh that is coarse for a slab with no gap, so its band edges are less sure.", "Another cut of this face gives 2.12 J/m², as the mean of its two sides.", "The remaining notes are on the crystal's structure and ground state.", "Without spin–orbit coupling, a narrow gap in r²SCAN of a compound of Sb, Te, Hg or Tl can be too wide as well as too narrow."]}, "run_times": {"this_property": ["The learned potential PET-OMat, first guess at the structure, which DFT may not use (6 atoms): 7 s on 4 vCPUs (Intel Xeon).", "The learned potential PET-OMat, screening and relaxations of candidate slabs, 3 runs (at most 128 atoms): from 41 s (1 face) to 2.3 min (13 faces) on 16 vCPUs, summing to 3.7 min.", "r²SCAN single point, 12 runs: from 10 s (6 atoms, 100 k-points) to 3.2 min (6 atoms, 2,080 k-points) on 4 vCPUs (Intel Xeon), summing to 12 min.", "r²SCAN single point, 14 runs (cell with vacuum): from 18 s (42 atoms, 15 k-points) to 3.8 min (42 atoms, 104 k-points) on 16 vCPUs, summing to 20 min.", "r²SCAN relaxation in a fixed cell (12 atoms, 16 k-points, cell with vacuum, 5 steps): 24 s on 4 vCPUs (Intel Xeon).", "r²SCAN relaxation in a fixed cell, 11 runs (cell with vacuum): from 10 s (12 atoms, 81 k-points, 3 steps) to 1.8 min (24 atoms, 81 k-points, 5 steps) on 16 vCPUs, summing to 8.7 min.", "HSE06 single point with band energies (6 atoms, 196 k-points, bands at 4 k-points): 31 s on 16 vCPUs (AMD EPYC).", "r²SCAN single point with band energies, 2 runs (6 atoms, bands at 1 k-point): 6 s (64 k-points) and 10 s (196 k-points) on 4 vCPUs (Intel Xeon).", "r²SCAN single point with band energies (36 atoms, 104 k-points, bands at 32 k-points, cell with vacuum): 1.7 min on 16 vCPUs (AMD EPYC).", "HSE06 single point, 4 runs (cell with vacuum): from 22 s (12 atoms, 25 k-points) to 2.1 min (24 atoms, 15 k-points) on 16 vCPUs, summing to 5.8 min.", "Together these used 12 vCPU-hours.", "These runs were for 4 cuts of its faces together."]}}